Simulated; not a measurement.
{"formula": "ScInSe2", "space_group": "R3m", "property": "point defect", "of": {"defect": "In vacancy"}, "method": {"name": "HSE06 supercell at one k-point, with the atoms held where r²SCAN+rVV10 left them after a search in PBEsol, and corrected for its size", "program": "VASP 6.6.1, with our DFT code for the band gap and the permittivities, and pydefect 0.10.1 for the correction", "known_error": "This sort of defect wasn't checked systematically, but donors' levels deeper than 0.1 eV were 0.3 eV from measured ones on average, and anion vacancies' 0.5 eV; those tests had no host whose gap r²SCAN closes."}, "notes": ["A shallow level's depth isn't the hybrid's own, since the model takes its mass and permittivity from the study in r²SCAN."], "caution": "Some of these results are doubtful; see the notes after them.", "values": {"host_band_gap_eV": 0.4, "stable_charges": [0, -1], "transition_levels": [{"charges": "0/-1", "above_valence_band_eV": 0.0, "below_conduction_band_eV": 0.4, "kind": "shallow acceptor"}]}, "structure": {"cell": {"a": 3.869, "c": 23.192}, "sites": [["Sc", "3a", 0, 0, 0], ["In", "3a", 0, 0, 0.168], ["Se", "3a", 0, 0, 0.3999], ["Se", "3a", 0, 0, 0.6007]], "relaxed_in": "r²SCAN+rVV10", "starting_structure": "a calculated one from the Alexandria database"}, "ground_state": {"method": "r²SCAN+rVV10", "program": "our DFT code", "energy_above_hull_meV_per_atom": 46, "magnetic_order": "none"}, "notes_on_the_results": {"notes": ["Charges from +1 to −1 were calculated, in a supercell of 48 atoms whose images lie 11.2 Å apart. There, at one mean-value k-point, away from Γ, VASP relaxed six defect structures with PBEsol, and then, with r²SCAN+rVV10, the best at each charge that the defect held. A relaxation stops, often at its first step in the second functional, once it is predicted to gain under 4 meV more in the first or 8 meV in the second, and that gain is counted. One that runs out of steps may have up to 50 meV left. The size correction (after Kumagai and Oba) uses a static permittivity of 31 to 83 by axis. That permittivity may not be converged.", "VASP then ran HSE06 on two of the defect's structures and on the perfect cell, with the atoms held. Those are the states that were stable in r²SCAN or might become so, and the hybrid hasn't tested any other charge. The valence-band top is the perfect cell's highest level, moved by r²SCAN's step from its k-point to the true top, and the gap of 0.4 eV is HSE06's by our DFT code.", "As the Fermi level rises through the gap, the defect's charge goes from 0 to −1. (0/−1) is shallow: no deeper state of its hole was found, and a hydrogen-like model with a calculated band mass of 0.23 free-electron masses binds it by under 0.01 eV. No positive state was found to be stable in the gap.", "Counting from the valence-band top, the study from r²SCAN+rVV10's energies, in the same gap, has (0/−1) shallow, under 0.01 eV from the valence-band top by a hydrogen-like model.", "At a charge of −1, its 6 nearest Se (at first 3.21 to 3.24 Å away) move by under 0.05 Å on average, its 6 nearest In (at first 3.87 Å away) move about 0.05 Å inwards, and its nearest Sc (at first 3.90 Å away) moves about 0.1 Å inwards.", "In HSE06 some of the charge is in a band at a charge of 0, so that state is left out.", "These further numbers aren't settled. A state at a charge of 0 isn't counted, since some of the charge is in a band. If it is counted, then by HSE06's own states, at 0 and −1, (0/−1) lies 0.63 eV inside the valence band. The energy of so spread a hole depends on the cell. At its one k-point, the perfect crystal's highest filled level lies 0.78 eV below the valence-band top, and the hole gains up to 0.11 eV by exchange with itself.", "With so narrow a gap in r²SCAN the bands are far from parabolic, so the band mass is rough, and so is a shallow level's depth.", "The remaining notes are on the crystal's structure and ground state.", "Another structure of this formula, one built by analogy with a form of TlScSe₂, in space group R-3m, lies 10 meV per atom below the crystal.", "In r²SCAN+rVV10, a gap as narrow as this crystal's is often half the real one, or less."]}, "run_times": {"this_property": ["Our DFT code, r²SCAN single point, 3 runs (4 atoms): from 7 s (100 k-points) to 36 s (2,646 k-points) on 4 vCPUs (AMD EPYC), summing to 52 s.", "Our DFT code, r²SCAN single point with band energies, 3 runs (4 atoms, 256 k-points): from 11 s (bands at 19 k-points) to 20 s (bands at 151 k-points) on 4 vCPUs (AMD EPYC), summing to 43 s.", "Our DFT code, HSE06 single point with band energies (4 atoms, 196 k-points, bands at 2 k-points): 53 s on 16 vCPUs (AMD EPYC).", "Our DFT code, r²SCAN single point with band energies (4 atoms, 256 k-points, bands at 4 k-points): 7 s on 4 vCPUs (AMD EPYC).", "Our DFT code, r²SCAN DFPT Γ-point phonons, permittivity and Born charges with their ground state (4 atoms, 256 k-points, 500-point k-mesh for the density and further k-points of its own for the field's response): 35 s on 16 vCPUs (AMD EPYC).", "Our DFT code, r²SCAN DFPT Γ-point phonons with their ground state (4 atoms, 1,323 k-points): 27 s on 16 vCPUs (AMD EPYC).", "pydefect, finite-size charge corrections, 6 runs: 2 to 3 s each on 4 vCPUs, summing to 15 s.", "Its runs, timed or not, include those on the perfect crystal, and the semilocal search for the defect's structures."]}}